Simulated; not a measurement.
{"material": "amorphous Sc₀.₈Ga₀.₂O₁.₅ on GaN", "family": "amorphous insulators on GaN and silicon carbide", "design": {"channel": "GaN", "host": "Sc", "guest": "Ga", "share": 0.2, "nitrogen": 0}, "what": "one periodic stack of amorphous Sc₀.₈Ga₀.₂O₁.₅ and GaN(0001), with two interfaces", "formula": "Ga129Sc37H18N120O78", "method": "Quenched from the melt with the learned potential PET-MAD, and partly relaxed in r²SCAN with the channel's inner planes held. The barriers use this stack's line-up, HSE06 edges for the channel, and dielectric-dependent PBE0 edges for the vibrating glass. The channel is two mirrored halves, whose backs are capped with hydrogen and face each other across a gap.", "check_against_measurements": {"summary": "Barriers for holes were compared with 18 photoemission values from three groups, mostly of simple oxides on GaN. A change of insulator within one group's values was 0.63 eV off, against 1.03 eV for predicting no change, but among the metal oxides alone it was hardly better than predicting no change. Barriers for electrons failed the same check (1.6 eV off, no better than no change), and oxynitrides, the interface's own dipole and the other properties are unchecked.", "properties": {"barrier for holes": {"bar": "missed, with an error in a change of 0.63 eV, where 0.5 was allowed and predicting no change gives 1.03", "least_change_taken_as_resolved": "0.65 eV"}}, "failed": {"barrier for electrons": "an error in a change of 1.63 eV, against a bar of 0.50 and 1.60 for predicting no change"}}, "known_limit": "Against 12 measured cases on GaN and SiC, ten of this method's conduction edges were within about 0.8 eV, as often high as low. MgO's was about 3 eV too low, and that of an oxide of Al and Ti 1.5 eV too high. So a change in the barrier for electrons between insulators was no better than predicting none.", "caveats": ["By our own rule, a cell is partly crystallised if its cations' strongest Bragg peak is over half a perfect crystal's. Glassy ones have 0.15 to 0.4 of it, and some lie between.", "The hybrid's gaps of these glasses can miss those of real films by about 2 eV either way. Silica's is 9.9 eV against a measured 8.9 (Afanas'ev and Stesmans, 2000), and MgO's barriers on GaN are 2.3 eV for holes and 0.1 for electrons, against a measured 1.2 and 2.8 (Supardan and colleagues, 2019)."], "quench_ps": 13.8, "partly_crystallised": false, "strongest_bragg_peak_of_the_cations": 0.269, "barriers_ev": {"electrons": 1.567, "holes": 1.054}, "r2scan_gap_at_one_k_point_ev": 2.383, "largest_force_left_ev_angstrom": 0.712, "structure_from_learned_potential": {"lattice_angstrom": [[9.567, 5.524, 0.0], [-9.567, 5.524, 0.0], [0.0, 0.0, 46.975]], "sites_fractional": [["Ga", 0.0005, 0.4982, 0.5975], ["Ga", 0.1647, 0.8307, 0.5965], ["Ga", 0.0035, 0.0031, 0.5965], ["Ga", 0.1696, 0.3349, 0.5965], ["Ga", 0.3335, 0.6636, 0.5978], ["Ga", 0.3363, 0.1653, 0.5973], ["Ga", 0.5004, 0.5012, 0.5973], ["Ga", 0.6652, 0.8307, 0.5967], ["Ga", 0.5042, 0.9987, 0.5973], ["Ga", 0.6714, 0.3349, 0.5972], ["Ga", 0.8352, 0.6697, 0.5972], ["Ga", 0.8324, 0.1644, 0.5967], ["N", 0.1671, 0.6645, 0.5839], ["N", 0.3353, 0.9978, 0.584], ["N", 0.1708, 0.1674, 0.5838], ["N", 0.3348, 0.4989, 0.5829], ["N", 0.4995, 0.8307, 0.5836], ["N", 0.5027, 0.3336, 0.5842], ["N", 0.6676, 0.666, 0.5834], ["N", 0.8333, 0.9986, 0.5836], ["N", 0.6679, 0.1669, 0.5836], ["N", 0.8361, 0.5029, 0.5839], ["N", 0.0016, 0.8364, 0.5831], ["N", 0.9991, 0.3316, 0.5835], ["Ga", 0.1669, 0.6662, 0.5422], ["Ga", 0.3337, 0.9997, 0.5422], ["Ga", 0.1674, 0.1668, 0.542], ["Ga", 0.3337, 0.5, 0.5418], ["Ga", 0.4997, 0.8327, 0.5421], ["Ga", 0.5004, 0.3336, 0.5423], ["Ga", 0.6667, 0.6664, 0.542], ["Ga", 0.8332, 0.9997, 0.5419], ["Ga", 0.6668, 0.1667, 0.542], ["Ga", 0.834, 0.5006, 0.5422], ["Ga", 0.0001, 0.8337, 0.5418], ["Ga", 0.9998, 0.3333, 0.542], ["N", 0.0, 0.5, 0.5284], ["N", 0.1667, 0.8333, 0.5284], ["N", 0.0, 0.0, 0.5284], ["N", 0.1667, 0.3333, 0.5284], ["N", 0.3333, 0.6667, 0.5284], ["N", 0.3333, 0.1667, 0.5284], ["N", 0.5, 0.5, 0.5284], ["N", 0.6667, 0.8333, 0.5284], ["N", 0.5, 0.0, 0.5284], ["N", 0.6667, 0.3333, 0.5284], ["N", 0.8333, 0.6667, 0.5284], ["N", 0.8333, 0.1667, 0.5284], ["Ga", 0.0, 0.5, 0.4867], ["Ga", 0.1667, 0.8333, 0.4867], ["Ga", 0.0, 0.0, 0.4867], ["Ga", 0.1667, 0.3333, 0.4867], ["Ga", 0.3333, 0.6667, 0.4867], ["Ga", 0.3333, 0.1667, 0.4867], ["Ga", 0.5, 0.5, 0.4867], ["Ga", 0.6667, 0.8333, 0.4867], ["Ga", 0.5, 0.0, 0.4867], ["Ga", 0.6667, 0.3333, 0.4867], ["Ga", 0.8333, 0.6667, 0.4867], ["Ga", 0.8333, 0.1667, 0.4867], ["N", 0.1667, 0.6667, 0.4731], ["N", 0.3333, 1.0, 0.4731], ["N", 0.1667, 0.1667, 0.4731], ["N", 0.3333, 0.5, 0.4731], ["N", 0.5, 0.8333, 0.4731], ["N", 0.5, 0.3333, 0.4731], ["N", 0.6667, 0.6667, 0.4731], ["N", 0.8333, 1.0, 0.4731], ["N", 0.6667, 0.1667, 0.4731], ["N", 0.8333, 0.5, 0.4731], ["N", 0.0, 0.8333, 0.4731], ["N", 1.0, 0.3333, 0.4731], ["Ga", 0.1667, 0.6667, 0.4314], ["Ga", 0.3333, 1.0, 0.4314], ["Ga", 0.1667, 0.1667, 0.4314], ["Ga", 0.3333, 0.5, 0.4314], ["Ga", 0.5, 0.8333, 0.4314], ["Ga", 0.5, 0.3333, 0.4314], ["Ga", 0.6667, 0.6667, 0.4314], ["Ga", 0.8333, 1.0, 0.4314], ["Ga", 0.6667, 0.1667, 0.4314], ["Ga", 0.8333, 0.5, 0.4314], ["Ga", 0.0, 0.8333, 0.4314], ["Ga", 1.0, 0.3333, 0.4314], ["N", 0.0, 0.5, 0.4178], ["N", 0.1667, 0.8333, 0.4178], ["N", 0.0, 0.0, 0.4178], ["N", 0.1667, 0.3333, 0.4178], ["N", 0.3333, 0.6667, 0.4178], ["N", 0.3333, 0.1667, 0.4178], ["N", 0.5, 0.5, 0.4178], ["N", 0.6667, 0.8333, 0.4178], ["N", 0.5, 0.0, 0.4178], ["N", 0.6667, 0.3333, 0.4178], ["N", 0.8333, 0.6667, 0.4178], ["N", 0.8333, 0.1667, 0.4178], ["Ga", 0.0, 0.5, 0.3761], ["Ga", 0.1667, 0.8333, 0.3761], ["Ga", 0.0, 0.0, 0.3761], ["Ga", 0.1667, 0.3333, 0.3761], ["Ga", 0.3333, 0.6667, 0.3761], ["Ga", 0.3333, 0.1667, 0.3761], ["Ga", 0.5, 0.5, 0.3761], ["Ga", 0.6667, 0.8333, 0.3761], ["Ga", 0.5, 0.0, 0.3761], ["Ga", 0.6667, 0.3333, 0.3761], ["Ga", 0.8333, 0.6667, 0.3761], ["Ga", 0.8333, 0.1667, 0.3761], ["N", 0.1667, 0.6667, 0.3625], ["N", 0.3333, 1.0, 0.3625], ["N", 0.1667, 0.1667, 0.3625], ["N", 0.3333, 0.5, 0.3625], ["N", 0.5, 0.8333, 0.3625], ["N", 0.5, 0.3333, 0.3625], ["N", 0.6667, 0.6667, 0.3625], ["N", 0.8333, 1.0, 0.3625], ["N", 0.6667, 0.1667, 0.3625], ["N", 0.8333, 0.5, 0.3625], ["N", 0.0, 0.8333, 0.3625], ["N", 1.0, 0.3333, 0.3625], ["H", 0.3333, 1.0, 0.3408], ["H", 0.1667, 0.1667, 0.3408], ["H", 0.3333, 0.5, 0.3408], ["H", 0.5, 0.8333, 0.3408], ["H", 0.6667, 0.6667, 0.3408], ["H", 0.6667, 0.1667, 0.3408], ["H", 0.8333, 0.5, 0.3408], ["H", 0.0, 0.8333, 0.3408], ["H", 1.0, 0.3333, 0.3408], ["Ga", 0.0014, 0.497, 0.0015], ["Ga", 0.169, 0.8306, 0.9999], ["Ga", 0.0017, 0.997, 0.9979], ["Ga", 0.169, 0.3285, 0.9994], ["Ga", 0.3349, 0.6658, 0.0006], ["Ga", 0.3312, 0.1633, 1.0], ["Ga", 0.4999, 0.4985, 0.007], ["Ga", 0.6694, 0.834, 0.9975], ["Ga", 0.5019, 0.9958, 0.0013], ["Ga", 0.6706, 0.3332, 0.9999], ["Ga", 0.8365, 0.6667, 0.9994], ["Ga", 0.8324, 0.1632, 0.9987], ["N", 0.1677, 0.6646, 0.0144], ["N", 0.3347, 0.9976, 0.0138], ["N", 0.166, 0.1624, 0.0136], ["N", 0.3339, 0.499, 0.0147], ["N", 0.5037, 0.8302, 0.0137], ["N", 0.5008, 0.3311, 0.0135], ["N", 0.6685, 0.6668, 0.0128], ["N", 0.8356, 0.998, 0.0126], ["N", 0.6668, 0.1651, 0.014], ["N", 0.8343, 0.4998, 0.0137], ["N", 0.0025, 0.8319, 0.0135], ["N", 0.0005, 0.3286, 0.0134], ["Ga", 0.1667, 0.6669, 0.0555], ["Ga", 0.3333, 0.9992, 0.0552], ["Ga", 0.1659, 0.1656, 0.0549], ["Ga", 0.3316, 0.4998, 0.0562], ["Ga", 0.5011, 0.833, 0.0551], ["Ga", 0.5001, 0.3312, 0.0559], ["Ga", 0.6689, 0.6691, 0.0555], ["Ga", 0.8342, 0.0002, 0.0543], ["Ga", 0.6673, 0.1664, 0.0552], ["Ga", 0.8335, 0.5002, 0.0552], ["Ga", 0.001, 0.834, 0.0548], ["Ga", 0.9997, 0.332, 0.0549], ["N", 0.0, 0.5, 0.0689], ["N", 0.1667, 0.8333, 0.0689], ["N", 0.0, 0.0, 0.0689], ["N", 0.1667, 0.3333, 0.0689], ["N", 0.3333, 0.6667, 0.0689], ["N", 0.3333, 0.1667, 0.0689], ["N", 0.5, 0.5, 0.0689], ["N", 0.6667, 0.8333, 0.0689], ["N", 0.5, 0.0, 0.0689], ["N", 0.6667, 0.3333, 0.0689], ["N", 0.8333, 0.6667, 0.0689], ["N", 0.8333, 0.1667, 0.0689], ["Ga", 0.0, 0.5, 0.1106], ["Ga", 0.1667, 0.8333, 0.1106], ["Ga", 0.0, 0.0, 0.1106], ["Ga", 0.1667, 0.3333, 0.1106], ["Ga", 0.3333, 0.6667, 0.1106], ["Ga", 0.3333, 0.1667, 0.1106], ["Ga", 0.5, 0.5, 0.1106], ["Ga", 0.6667, 0.8333, 0.1106], ["Ga", 0.5, 0.0, 0.1106], ["Ga", 0.6667, 0.3333, 0.1106], ["Ga", 0.8333, 0.6667, 0.1106], ["Ga", 0.8333, 0.1667, 0.1106], ["N", 0.1667, 0.6667, 0.1242], ["N", 0.3333, 1.0, 0.1242], ["N", 0.1667, 0.1667, 0.1242], ["N", 0.3333, 0.5, 0.1242], ["N", 0.5, 0.8333, 0.1242], ["N", 0.5, 0.3333, 0.1242], ["N", 0.6667, 0.6667, 0.1242], ["N", 0.8333, 1.0, 0.1242], ["N", 0.6667, 0.1667, 0.1242], ["N", 0.8333, 0.5, 0.1242], ["N", 0.0, 0.8333, 0.1242], ["N", 1.0, 0.3333, 0.1242], ["Ga", 0.1667, 0.6667, 0.1659], ["Ga", 0.3333, 1.0, 0.1659], ["Ga", 0.1667, 0.1667, 0.1659], ["Ga", 0.3333, 0.5, 0.1659], ["Ga", 0.5, 0.8333, 0.1659], ["Ga", 0.5, 0.3333, 0.1659], ["Ga", 0.6667, 0.6667, 0.1659], ["Ga", 0.8333, 1.0, 0.1659], ["Ga", 0.6667, 0.1667, 0.1659], ["Ga", 0.8333, 0.5, 0.1659], ["Ga", 0.0, 0.8333, 0.1659], ["Ga", 1.0, 0.3333, 0.1659], ["N", 0.0, 0.5, 0.1795], ["N", 0.1667, 0.8333, 0.1795], ["N", 0.0, 0.0, 0.1795], ["N", 0.1667, 0.3333, 0.1795], ["N", 0.3333, 0.6667, 0.1795], ["N", 0.3333, 0.1667, 0.1795], ["N", 0.5, 0.5, 0.1795], ["N", 0.6667, 0.8333, 0.1795], ["N", 0.5, 0.0, 0.1795], ["N", 0.6667, 0.3333, 0.1795], ["N", 0.8333, 0.6667, 0.1795], ["N", 0.8333, 0.1667, 0.1795], ["Ga", 0.0, 0.5, 0.2212], ["Ga", 0.1667, 0.8333, 0.2212], ["Ga", 0.0, 0.0, 0.2212], ["Ga", 0.1667, 0.3333, 0.2212], ["Ga", 0.3333, 0.6667, 0.2212], ["Ga", 0.3333, 0.1667, 0.2212], ["Ga", 0.5, 0.5, 0.2212], ["Ga", 0.6667, 0.8333, 0.2212], ["Ga", 0.5, 0.0, 0.2212], ["Ga", 0.6667, 0.3333, 0.2212], ["Ga", 0.8333, 0.6667, 0.2212], ["Ga", 0.8333, 0.1667, 0.2212], ["N", 0.1667, 0.6667, 0.2348], ["N", 0.3333, 1.0, 0.2348], ["N", 0.1667, 0.1667, 0.2348], ["N", 0.3333, 0.5, 0.2348], ["N", 0.5, 0.8333, 0.2348], ["N", 0.5, 0.3333, 0.2348], ["N", 0.6667, 0.6667, 0.2348], ["N", 0.8333, 1.0, 0.2348], ["N", 0.6667, 0.1667, 0.2348], ["N", 0.8333, 0.5, 0.2348], ["N", 0.0, 0.8333, 0.2348], ["N", 1.0, 0.3333, 0.2348], ["H", 0.3333, 1.0, 0.2565], ["H", 0.1667, 0.1667, 0.2565], ["H", 0.3333, 0.5, 0.2565], ["H", 0.5, 0.8333, 0.2565], ["H", 0.6667, 0.6667, 0.2565], ["H", 0.6667, 0.1667, 0.2565], ["H", 0.8333, 0.5, 0.2565], ["H", 0.0, 0.8333, 0.2565], ["H", 1.0, 0.3333, 0.2565], ["Sc", 0.5708, 0.0835, 0.8145], ["Sc", 0.6767, 0.9965, 0.9332], ["O", 0.5096, 0.9922, 0.6367], ["O", 0.6371, 0.9588, 0.7968], ["Ga", 0.9364, 0.9649, 0.8257], ["Sc", 0.9557, 0.3303, 0.7222], ["O", 0.4058, 0.4121, 0.7397], ["O", 0.7339, 0.2474, 0.7958], ["O", 0.4866, 0.8676, 0.9053], ["O", 0.9941, 0.4937, 0.6374], ["O", 0.1532, 0.7352, 0.7421], ["Sc", 0.9477, 0.0215, 0.7639], ["O", 0.3191, 0.5053, 0.6869], ["Ga", 0.0968, 0.9031, 0.8744], ["Ga", 0.3008, 0.8204, 0.8224], ["O", 0.9356, 0.8615, 0.7939], ["O", 0.6804, 0.341, 0.637], ["O", 0.6854, 0.8445, 0.9583], ["Sc", 0.3659, 0.7158, 0.8756], ["O", 0.0522, 0.4708, 0.7979], ["Sc", 0.9433, 0.6182, 0.7244], ["O", 0.7555, 0.7, 0.9011], ["O", 0.0435, 0.2846, 0.8652], ["O", 0.3226, 0.6635, 0.9618], ["O", 0.6946, 0.1575, 0.6896], ["Sc", 0.5137, 0.3404, 0.6535], ["O", 0.8268, 0.9943, 0.9104], ["Sc", 0.3363, 0.8035, 0.7103], ["Ga", 0.5675, 0.4647, 0.7171], ["Ga", 0.7189, 0.369, 0.7699], ["Sc", 0.8269, 0.3238, 0.9357], ["O", 0.9923, 0.0162, 0.637], ["O", 0.8123, 0.925, 0.6836], ["O", 0.0369, 0.8161, 0.9119], ["O", 0.6675, 0.8238, 0.6367], ["O", 0.8066, 0.1586, 0.96], ["O", 0.0095, 0.9816, 0.959], ["Sc", 0.1705, 0.5031, 0.6614], ["Sc", 0.1174, 0.8718, 0.7689], ["Sc", 0.3198, 0.11, 0.834], ["O", 0.9479, 0.799, 0.7447], ["O", 0.6626, 0.5396, 0.8549], ["O", 0.4756, 0.8968, 0.8458], ["Sc", 0.5369, 0.136, 0.7153], ["Sc", 0.8381, 0.8381, 0.9339], ["Ga", 0.315, 0.5034, 0.7256], ["O", 0.1376, 0.7496, 0.7985], ["O", 0.1693, 0.0775, 0.7621], ["O", 0.2211, 0.6165, 0.9075], ["O", 0.2749, 0.9412, 0.8619], ["Sc", 0.0103, 0.6687, 0.6611], ["O", 0.499, 0.965, 0.7379], ["O", 0.8272, 0.1558, 0.6371], ["O", 0.5176, 0.1673, 0.8487], ["Sc", 0.3368, 0.9798, 0.6531], ["Sc", 0.5656, 0.7914, 0.8221], ["O", 0.9284, 0.7339, 0.6911], ["O", 0.9178, 0.178, 0.7503], ["Sc", 0.3391, 0.8185, 0.9368], ["O", 0.499, 0.9819, 0.9614], ["O", 0.1743, 0.8219, 0.9599], ["O", 0.3314, 0.6325, 0.6361], ["O", 0.0055, 0.3305, 0.9171], ["Sc", 0.3618, 0.2448, 0.7659], ["Sc", 0.9895, 0.6606, 0.9399], ["O", 0.5971, 0.6513, 0.7987], ["Sc", 0.4895, 0.6488, 0.6635], ["Sc", 0.6529, 0.9793, 0.6657], ["Sc", 0.7891, 0.7745, 0.712], ["Sc", 0.0125, 0.5937, 0.8268], ["O", 0.6703, 0.3256, 0.9608], ["O", 0.1335, 0.0758, 0.8994], ["O", 0.6072, 0.6196, 0.6943], ["O", 0.4975, 0.8193, 0.6843], ["O", 0.6482, 0.1615, 0.9133], ["O", 0.544, 0.2576, 0.7522], ["Sc", 0.475, 0.0315, 0.8815], ["Sc", 0.7698, 0.698, 0.774], ["O", 0.0004, 0.2934, 0.6812], ["Sc", 0.8231, 0.3236, 0.6628], ["O", 0.4028, 0.2937, 0.807], ["O", 0.9762, 0.7315, 0.8548], ["O", 0.906, 0.4732, 0.6922], ["O", 0.858, 0.7013, 0.6361], ["Sc", 0.0428, 0.4471, 0.8796], ["O", 0.3586, 0.1613, 0.637], ["O", 0.0021, 0.4954, 0.9619], ["O", 0.4957, 0.6625, 0.8593], ["O", 0.1989, 0.6519, 0.8482], ["O", 0.8453, 0.68, 0.9604], ["O", 0.8931, 0.5026, 0.9116], ["O", 0.3815, 0.682, 0.7402], ["O", 0.5056, 0.5, 0.6367], ["Sc", 0.1761, 0.0062, 0.9351], ["O", 0.3794, 0.7403, 0.7958], ["O", 0.7374, 0.8466, 0.7499], ["O", 0.3372, 0.1519, 0.9613], ["O", 0.7426, 0.5131, 0.7941], ["O", 0.7312, 0.5691, 0.7372], ["O", 0.1413, 0.4476, 0.7406], ["Ga", 0.842, 0.8464, 0.6514], ["O", 0.1517, 0.3288, 0.6353], ["Sc", 0.1651, 0.4801, 0.9426], ["Sc", 0.5499, 0.8492, 0.7604], ["Ga", 0.6766, 0.7089, 0.8684], ["Sc", 0.0105, 0.1624, 0.8973], ["O", 0.1783, 0.6775, 0.6823], ["Sc", 0.9244, 0.2692, 0.7892], ["Sc", 0.1999, 0.6203, 0.771], ["O", 0.898, 0.4565, 0.8559], ["O", 0.355, 0.0103, 0.9167], ["O", 0.7634, 0.8632, 0.8436], ["O", 0.3634, 0.9948, 0.6943], ["O", 0.8749, 0.4222, 0.7479], ["O", 0.9509, 0.1083, 0.802], ["Ga", 0.9993, 0.1794, 0.6517], ["Sc", 0.577, 0.4796, 0.8178], ["O", 0.1039, 0.0228, 0.8429], ["Sc", 0.5041, 0.1533, 0.9434], ["Sc", 0.8343, 0.5773, 0.8782], ["O", 0.5341, 0.3152, 0.6946], ["O", 0.2017, 0.3501, 0.9618], ["O", 0.1601, 0.8315, 0.6359], ["O", 0.3631, 0.0064, 0.8039]]}, "structure_after_r2scan": {"lattice_angstrom": [[9.567, 5.524, 0.0], [-9.567, 5.524, 0.0], [0.0, 0.0, 46.975]], "sites_fractional": [["Ga", 0.998, 0.4998, 0.5983], ["Ga", 0.1623, 0.832, 0.5971], ["Ga", 0.0004, 0.0048, 0.5977], ["Ga", 0.1662, 0.336, 0.598], ["Ga", 0.3304, 0.6644, 0.5987], ["Ga", 0.334, 0.1669, 0.598], ["Ga", 0.498, 0.5029, 0.5982], ["Ga", 0.6622, 0.8317, 0.5978], ["Ga", 0.5008, 0.9995, 0.5979], ["Ga", 0.6682, 0.3363, 0.5978], ["Ga", 0.8325, 0.6715, 0.5975], ["Ga", 0.8293, 0.166, 0.5976], ["N", 0.1647, 0.6657, 0.5843], ["N", 0.3328, 0.9995, 0.5843], ["N", 0.1681, 0.169, 0.5847], ["N", 0.3317, 0.4996, 0.5837], ["N", 0.4969, 0.8315, 0.5842], ["N", 0.5, 0.3353, 0.5846], ["N", 0.6647, 0.6673, 0.5838], ["N", 0.8304, 0.9998, 0.5842], ["N", 0.6652, 0.1681, 0.584], ["N", 0.8336, 0.5042, 0.5843], ["N", 0.9996, 0.8386, 0.5835], ["N", 0.9967, 0.3328, 0.5841], ["Ga", 0.1666, 0.6663, 0.5426], ["Ga", 0.3334, 0.9999, 0.5425], ["Ga", 0.167, 0.1671, 0.5425], ["Ga", 0.3332, 0.5, 0.5424], ["Ga", 0.4993, 0.8327, 0.5425], ["Ga", 0.5001, 0.3339, 0.5427], ["Ga", 0.6663, 0.6666, 0.5423], ["Ga", 0.8328, 0.9998, 0.5424], ["Ga", 0.6665, 0.1669, 0.5423], ["Ga", 0.8337, 0.5007, 0.5425], ["Ga", 0.0, 0.8343, 0.5421], ["Ga", 0.9996, 0.3334, 0.5425], ["N", 0.0, 0.5, 0.5284], ["N", 0.1667, 0.8333, 0.5284], ["N", 0.0, 0.0, 0.5284], ["N", 0.1667, 0.3333, 0.5284], ["N", 0.3333, 0.6667, 0.5284], ["N", 0.3333, 0.1667, 0.5284], ["N", 0.5, 0.5, 0.5284], ["N", 0.6667, 0.8333, 0.5284], ["N", 0.5, 0.0, 0.5284], ["N", 0.6667, 0.3333, 0.5284], ["N", 0.8333, 0.6667, 0.5284], ["N", 0.8333, 0.1667, 0.5284], ["Ga", 0.0, 0.5, 0.4867], ["Ga", 0.1667, 0.8333, 0.4867], ["Ga", 0.0, 0.0, 0.4867], ["Ga", 0.1667, 0.3333, 0.4867], ["Ga", 0.3333, 0.6667, 0.4867], ["Ga", 0.3333, 0.1667, 0.4867], ["Ga", 0.5, 0.5, 0.4867], ["Ga", 0.6667, 0.8333, 0.4867], ["Ga", 0.5, 0.0, 0.4867], ["Ga", 0.6667, 0.3333, 0.4867], ["Ga", 0.8333, 0.6667, 0.4867], ["Ga", 0.8333, 0.1667, 0.4867], ["N", 0.1667, 0.6667, 0.4731], ["N", 0.3333, 1.0, 0.4731], ["N", 0.1667, 0.1667, 0.4731], ["N", 0.3333, 0.5, 0.4731], ["N", 0.5, 0.8333, 0.4731], ["N", 0.5, 0.3333, 0.4731], ["N", 0.6667, 0.6667, 0.4731], ["N", 0.8333, 1.0, 0.4731], ["N", 0.6667, 0.1667, 0.4731], ["N", 0.8333, 0.5, 0.4731], ["N", 0.0, 0.8333, 0.4731], ["N", 1.0, 0.3333, 0.4731], ["Ga", 0.1667, 0.6667, 0.4314], ["Ga", 0.3333, 1.0, 0.4314], ["Ga", 0.1667, 0.1667, 0.4314], ["Ga", 0.3333, 0.5, 0.4314], ["Ga", 0.5, 0.8333, 0.4314], ["Ga", 0.5, 0.3333, 0.4314], ["Ga", 0.6667, 0.6667, 0.4314], ["Ga", 0.8333, 1.0, 0.4314], ["Ga", 0.6667, 0.1667, 0.4314], ["Ga", 0.8333, 0.5, 0.4314], ["Ga", 0.0, 0.8333, 0.4314], ["Ga", 1.0, 0.3333, 0.4314], ["N", 0.0, 0.5, 0.4178], ["N", 0.1667, 0.8333, 0.4178], ["N", 0.0, 0.0, 0.4178], ["N", 0.1667, 0.3333, 0.4178], ["N", 0.3333, 0.6667, 0.4178], ["N", 0.3333, 0.1667, 0.4178], ["N", 0.5, 0.5, 0.4178], ["N", 0.6667, 0.8333, 0.4178], ["N", 0.5, 0.0, 0.4178], ["N", 0.6667, 0.3333, 0.4178], ["N", 0.8333, 0.6667, 0.4178], ["N", 0.8333, 0.1667, 0.4178], ["Ga", 0.0, 0.5, 0.3761], ["Ga", 0.1667, 0.8333, 0.3761], ["Ga", 0.0, 0.0, 0.3761], ["Ga", 0.1667, 0.3333, 0.3761], ["Ga", 0.3333, 0.6667, 0.3761], ["Ga", 0.3333, 0.1667, 0.3761], ["Ga", 0.5, 0.5, 0.3761], ["Ga", 0.6667, 0.8333, 0.3761], ["Ga", 0.5, 0.0, 0.3761], ["Ga", 0.6667, 0.3333, 0.3761], ["Ga", 0.8333, 0.6667, 0.3761], ["Ga", 0.8333, 0.1667, 0.3761], ["N", 0.1667, 0.6667, 0.3625], ["N", 0.3333, 1.0, 0.3625], ["N", 0.1667, 0.1667, 0.3625], ["N", 0.3333, 0.5, 0.3625], ["N", 0.5, 0.8333, 0.3625], ["N", 0.5, 0.3333, 0.3625], ["N", 0.6667, 0.6667, 0.3625], ["N", 0.8333, 1.0, 0.3625], ["N", 0.6667, 0.1667, 0.3625], ["N", 0.8333, 0.5, 0.3625], ["N", 0.0, 0.8333, 0.3625], ["N", 1.0, 0.3333, 0.3625], ["H", 0.3333, 1.0, 0.3408], ["H", 0.1667, 0.1667, 0.3408], ["H", 0.3333, 0.5, 0.3408], ["H", 0.5, 0.8333, 0.3408], ["H", 0.6667, 0.6667, 0.3408], ["H", 0.6667, 0.1667, 0.3408], ["H", 0.8333, 0.5, 0.3408], ["H", 0.0, 0.8333, 0.3408], ["H", 1.0, 0.3333, 0.3408], ["Ga", 0.0012, 0.4982, 0.0002], ["Ga", 0.1678, 0.8324, 0.9992], ["Ga", 0.0023, 0.9983, 0.9972], ["Ga", 0.1681, 0.3303, 0.9997], ["Ga", 0.335, 0.6654, 0.0004], ["Ga", 0.3315, 0.164, 0.9995], ["Ga", 0.5007, 0.4999, 0.0065], ["Ga", 0.67, 0.8356, 0.9972], ["Ga", 0.5026, 0.9992, 0.001], ["Ga", 0.6709, 0.3339, 0.9988], ["Ga", 0.8396, 0.6681, 0.9973], ["Ga", 0.8331, 0.1649, 0.998], ["N", 0.1674, 0.6655, 0.0137], ["N", 0.3345, 0.9984, 0.0136], ["N", 0.1667, 0.1638, 0.0133], ["N", 0.3346, 0.4997, 0.0147], ["N", 0.5039, 0.8323, 0.0133], ["N", 0.5019, 0.3323, 0.013], ["N", 0.671, 0.668, 0.0119], ["N", 0.8362, 0.9999, 0.0122], ["N", 0.6682, 0.1671, 0.0136], ["N", 0.8346, 0.5008, 0.0128], ["N", 0.0021, 0.8329, 0.0131], ["N", 0.9996, 0.3305, 0.0131], ["Ga", 0.1663, 0.6668, 0.0551], ["Ga", 0.333, 0.9992, 0.055], ["Ga", 0.1658, 0.1656, 0.0547], ["Ga", 0.3317, 0.4999, 0.0562], ["Ga", 0.5011, 0.8334, 0.0549], ["Ga", 0.5002, 0.3312, 0.0555], ["Ga", 0.6697, 0.6694, 0.055], ["Ga", 0.8345, 0.0008, 0.0541], ["Ga", 0.6675, 0.1668, 0.0549], ["Ga", 0.8337, 0.5006, 0.0546], ["Ga", 0.0007, 0.8339, 0.0545], ["Ga", 0.9993, 0.3325, 0.0547], ["N", 0.0, 0.5, 0.0689], ["N", 0.1667, 0.8333, 0.0689], ["N", 0.0, 0.0, 0.0689], ["N", 0.1667, 0.3333, 0.0689], ["N", 0.3333, 0.6667, 0.0689], ["N", 0.3333, 0.1667, 0.0689], ["N", 0.5, 0.5, 0.0689], ["N", 0.6667, 0.8333, 0.0689], ["N", 0.5, 0.0, 0.0689], ["N", 0.6667, 0.3333, 0.0689], ["N", 0.8333, 0.6667, 0.0689], ["N", 0.8333, 0.1667, 0.0689], ["Ga", 0.0, 0.5, 0.1106], ["Ga", 0.1667, 0.8333, 0.1106], ["Ga", 0.0, 0.0, 0.1106], ["Ga", 0.1667, 0.3333, 0.1106], ["Ga", 0.3333, 0.6667, 0.1106], ["Ga", 0.3333, 0.1667, 0.1106], ["Ga", 0.5, 0.5, 0.1106], ["Ga", 0.6667, 0.8333, 0.1106], ["Ga", 0.5, 0.0, 0.1106], ["Ga", 0.6667, 0.3333, 0.1106], ["Ga", 0.8333, 0.6667, 0.1106], ["Ga", 0.8333, 0.1667, 0.1106], ["N", 0.1667, 0.6667, 0.1242], ["N", 0.3333, 1.0, 0.1242], ["N", 0.1667, 0.1667, 0.1242], ["N", 0.3333, 0.5, 0.1242], ["N", 0.5, 0.8333, 0.1242], ["N", 0.5, 0.3333, 0.1242], ["N", 0.6667, 0.6667, 0.1242], ["N", 0.8333, 1.0, 0.1242], ["N", 0.6667, 0.1667, 0.1242], ["N", 0.8333, 0.5, 0.1242], ["N", 0.0, 0.8333, 0.1242], ["N", 1.0, 0.3333, 0.1242], ["Ga", 0.1667, 0.6667, 0.1659], ["Ga", 0.3333, 1.0, 0.1659], ["Ga", 0.1667, 0.1667, 0.1659], ["Ga", 0.3333, 0.5, 0.1659], ["Ga", 0.5, 0.8333, 0.1659], ["Ga", 0.5, 0.3333, 0.1659], ["Ga", 0.6667, 0.6667, 0.1659], ["Ga", 0.8333, 1.0, 0.1659], ["Ga", 0.6667, 0.1667, 0.1659], ["Ga", 0.8333, 0.5, 0.1659], ["Ga", 0.0, 0.8333, 0.1659], ["Ga", 1.0, 0.3333, 0.1659], ["N", 0.0, 0.5, 0.1795], ["N", 0.1667, 0.8333, 0.1795], ["N", 0.0, 0.0, 0.1795], ["N", 0.1667, 0.3333, 0.1795], ["N", 0.3333, 0.6667, 0.1795], ["N", 0.3333, 0.1667, 0.1795], ["N", 0.5, 0.5, 0.1795], ["N", 0.6667, 0.8333, 0.1795], ["N", 0.5, 0.0, 0.1795], ["N", 0.6667, 0.3333, 0.1795], ["N", 0.8333, 0.6667, 0.1795], ["N", 0.8333, 0.1667, 0.1795], ["Ga", 0.0, 0.5, 0.2212], ["Ga", 0.1667, 0.8333, 0.2212], ["Ga", 0.0, 0.0, 0.2212], ["Ga", 0.1667, 0.3333, 0.2212], ["Ga", 0.3333, 0.6667, 0.2212], ["Ga", 0.3333, 0.1667, 0.2212], ["Ga", 0.5, 0.5, 0.2212], ["Ga", 0.6667, 0.8333, 0.2212], ["Ga", 0.5, 0.0, 0.2212], ["Ga", 0.6667, 0.3333, 0.2212], ["Ga", 0.8333, 0.6667, 0.2212], ["Ga", 0.8333, 0.1667, 0.2212], ["N", 0.1667, 0.6667, 0.2348], ["N", 0.3333, 1.0, 0.2348], ["N", 0.1667, 0.1667, 0.2348], ["N", 0.3333, 0.5, 0.2348], ["N", 0.5, 0.8333, 0.2348], ["N", 0.5, 0.3333, 0.2348], ["N", 0.6667, 0.6667, 0.2348], ["N", 0.8333, 1.0, 0.2348], ["N", 0.6667, 0.1667, 0.2348], ["N", 0.8333, 0.5, 0.2348], ["N", 0.0, 0.8333, 0.2348], ["N", 1.0, 0.3333, 0.2348], ["H", 0.3333, 1.0, 0.2565], ["H", 0.1667, 0.1667, 0.2565], ["H", 0.3333, 0.5, 0.2565], ["H", 0.5, 0.8333, 0.2565], ["H", 0.6667, 0.6667, 0.2565], ["H", 0.6667, 0.1667, 0.2565], ["H", 0.8333, 0.5, 0.2565], ["H", 0.0, 0.8333, 0.2565], ["H", 1.0, 0.3333, 0.2565], ["Sc", 0.5224, 0.0756, 0.8006], ["Sc", 0.6774, 0.996, 0.9325], ["O", 0.5015, 0.9925, 0.6373], ["O", 0.5778, 0.9306, 0.7971], ["Ga", 0.8758, 0.9446, 0.829], ["Sc", 0.9531, 0.331, 0.7263], ["O", 0.3991, 0.4153, 0.7417], ["O", 0.7147, 0.2433, 0.7983], ["O", 0.4831, 0.8683, 0.9069], ["O", 0.9902, 0.4987, 0.6381], ["O", 0.1439, 0.7413, 0.745], ["Sc", 0.9346, 0.0357, 0.7673], ["O", 0.3112, 0.5176, 0.69], ["Ga", 0.0435, 0.8721, 0.8706], ["Ga", 0.2328, 0.7761, 0.8314], ["O", 0.9141, 0.8615, 0.7985], ["O", 0.6723, 0.3434, 0.6376], ["O", 0.6867, 0.8468, 0.958], ["Sc", 0.3353, 0.7069, 0.8803], ["O", 0.0035, 0.464, 0.8011], ["Sc", 0.9366, 0.6304, 0.7245], ["O", 0.7276, 0.6871, 0.9014], ["O", 0.9681, 0.2704, 0.856], ["O", 0.3262, 0.6614, 0.9617], ["O", 0.6798, 0.1614, 0.6902], ["Sc", 0.5076, 0.3441, 0.6548], ["O", 0.829, 0.9948, 0.91], ["Sc", 0.319, 0.8045, 0.7123], ["Ga", 0.5588, 0.4738, 0.7185], ["Ga", 0.7221, 0.3704, 0.7711], ["Sc", 0.8288, 0.325, 0.9346], ["O", 0.9841, 0.0208, 0.6381], ["O", 0.8019, 0.933, 0.6841], ["O", 0.0273, 0.841, 0.91], ["O", 0.6599, 0.8247, 0.6379], ["O", 0.8102, 0.1632, 0.9591], ["O", 0.0094, 0.9835, 0.9585], ["Sc", 0.1633, 0.5082, 0.6631], ["Sc", 0.1108, 0.8814, 0.7715], ["Sc", 0.305, 0.1135, 0.8317], ["O", 0.9392, 0.8018, 0.7472], ["O", 0.6121, 0.518, 0.8557], ["O", 0.4152, 0.8634, 0.8509], ["Sc", 0.5283, 0.1442, 0.7166], ["Sc", 0.8384, 0.836, 0.9331], ["Ga", 0.3125, 0.514, 0.729], ["O", 0.099, 0.7425, 0.8023], ["O", 0.1423, 0.0844, 0.7631], ["O", 0.1954, 0.6558, 0.9146], ["O", 0.209, 0.9207, 0.8516], ["Sc", 0.9981, 0.6713, 0.6617], ["O", 0.4887, 0.9856, 0.7439], ["O", 0.8207, 0.1612, 0.6381], ["O", 0.4849, 0.134, 0.8422], ["Sc", 0.3307, 0.9814, 0.6544], ["Sc", 0.5059, 0.7642, 0.8226], ["O", 0.9255, 0.7561, 0.6909], ["O", 0.8949, 0.166, 0.7486], ["Sc", 0.3385, 0.8222, 0.9394], ["O", 0.5026, 0.9939, 0.961], ["O", 0.1742, 0.8258, 0.9594], ["O", 0.3242, 0.6367, 0.6374], ["O", 0.0082, 0.341, 0.912], ["Sc", 0.3427, 0.2324, 0.7681], ["Sc", 0.0074, 0.6706, 0.9351], ["O", 0.575, 0.649, 0.7983], ["Sc", 0.4821, 0.6551, 0.6651], ["Sc", 0.6446, 0.9847, 0.6666], ["Sc", 0.786, 0.7876, 0.713], ["Sc", 0.9243, 0.5786, 0.8207], ["O", 0.6705, 0.3252, 0.9595], ["O", 0.1588, 0.1529, 0.904], ["O", 0.6016, 0.6302, 0.6958], ["O", 0.4895, 0.8269, 0.6867], ["O", 0.6509, 0.1625, 0.9111], ["O", 0.54, 0.2605, 0.7566], ["Sc", 0.482, 0.0311, 0.8802], ["Sc", 0.7591, 0.7066, 0.7745], ["O", 0.9908, 0.3043, 0.6829], ["Sc", 0.815, 0.3306, 0.6644], ["O", 0.3748, 0.3008, 0.8086], ["O", 0.9152, 0.7068, 0.8535], ["O", 0.888, 0.4926, 0.6905], ["O", 0.852, 0.7054, 0.6363], ["Sc", 0.9962, 0.4459, 0.8758], ["O", 0.3555, 0.164, 0.6378], ["O", 0.9984, 0.4944, 0.9601], ["O", 0.4474, 0.6365, 0.8628], ["O", 0.1503, 0.6252, 0.8574], ["O", 0.8588, 0.6815, 0.9582], ["O", 0.8834, 0.5023, 0.9084], ["O", 0.3776, 0.6947, 0.743], ["O", 0.4981, 0.502, 0.6378], ["Sc", 0.1778, 0.0375, 0.9317], ["O", 0.3121, 0.6998, 0.8048], ["O", 0.736, 0.8563, 0.7512], ["O", 0.3404, 0.155, 0.9607], ["O", 0.7405, 0.5182, 0.7961], ["O", 0.7229, 0.5812, 0.7383], ["O", 0.1381, 0.452, 0.7446], ["Ga", 0.8374, 0.8496, 0.653], ["O", 0.1437, 0.332, 0.637], ["Sc", 0.1606, 0.4799, 0.9408], ["Sc", 0.5562, 0.8643, 0.7565], ["Ga", 0.6304, 0.6894, 0.8704], ["Sc", 0.9954, 0.152, 0.8895], ["O", 0.1651, 0.6812, 0.685], ["Sc", 0.897, 0.2693, 0.8159], ["Sc", 0.1627, 0.608, 0.7745], ["O", 0.8421, 0.4381, 0.8518], ["O", 0.3572, 0.0277, 0.9118], ["O", 0.7012, 0.8407, 0.8452], ["O", 0.3571, 0.9977, 0.6961], ["O", 0.8706, 0.4394, 0.7468], ["O", 0.9076, 0.0964, 0.8065], ["Ga", 0.99, 0.1845, 0.6536], ["Sc", 0.5535, 0.4784, 0.8162], ["O", 0.007, 0.0103, 0.8575], ["Sc", 0.5033, 0.1585, 0.9411], ["Sc", 0.782, 0.5514, 0.8782], ["O", 0.5258, 0.3223, 0.6966], ["O", 0.1936, 0.355, 0.9623], ["O", 0.1575, 0.8327, 0.6364], ["O", 0.322, 0.0431, 0.7937]]}, "definitions": "The barrier for holes is the channel's valence edge less the insulator's, and that for electrons is the insulator's conduction edge less the channel's. By our own rule, the glass's valence edge passes over one filled level for every 20 anions, which in oxides usually puts it 0.2 to 0.7 eV under the highest, and with nitrogen can put it further. Its conduction edge passes over up to as many empty levels that are spread over fewer than ten atoms.", "run_times": ["r²SCAN and HSE06 on the channel's crystal (4 atoms): 11 s on 16 vCPUs (Intel Xeon).", "melt, quench and vibrations of the glass with PET-MAD, 6 runs (110 atoms): 1,062 to 2,281 s each on 4 vCPUs (AMD EPYC, Intel Xeon).", "r²SCAN relaxation of the glass in the DFT code, 6 runs (110 atoms): 134 to 514 s each on 16 vCPUs (AMD EPYC, Intel Xeon).", "levels of the glass in the DFT code, once with HSE06 and twice with dielectric-dependent PBE0, 6 runs (110 atoms): 284 to 524 s each on 16 vCPUs (AMD EPYC, Intel Xeon).", "melt and quench of the insulator on the channel with PET-MAD, 10 runs (292 atoms): 1,107 to 1,439 s each on 16 vCPUs (AMD EPYC).", "r²SCAN relaxation of the stack in the DFT code, 10 runs (382 atoms): 378 to 1,199 s each on 16 vCPUs (Intel Xeon)."]}